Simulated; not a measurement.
{"formula": "Sc3RuPd2Ge3", "space_group": "Amm2", "property": "relaxed structure and formation energy", "method": {"name": "r²SCAN", "program": "dft", "known_error": "On alloys and other crystals with few anions or none in our tests, it missed measured formation enthalpies by 0.05 eV per atom and volumes by 1.5% on average. Its competing phases and elements may have used any of our builds. Put on one zero, their energies agreed within 0.13 meV per atom in nine of ten, but about one magnetic run in fifty ended in another state."}, "notes": ["A learned potential took the relaxation's first steps, and DFT finished it. No distortion of lower symmetry was looked for, except any that an order of spins or orbitals brings, so the crystal may be unstable against one.", "The hull is built from a list of measured and predicted phases of these elements, in the same method. Most of those were relaxed by a learned potential and then loosely by DFT, which in a few left the potential's cell as it was.", "In our tests the cohesive energies of 22 transition metals missed by 0.4 eV per atom on average, and a compound carries its elements' errors in proportion.", "The states at the Fermi level are averaged over about 0.1 eV.", "A label such as Sc1 counts that element's sites, in the structure's order.", "Our list of phases has no other structure of this formula, so none was compared."], "structure": {"cell": {"a": 3.861, "b": 11.646, "c": 6.735}, "sites": [["Sc", "2a", 0, 0, 0], ["Sc", "4d", 0, 0.2084, 0.3646], ["Ru", "2b", 0.5, 0, 0.3327], ["Pd", "4e", 0.5, 0.124, 0.6997], ["Ge", "2a", 0, 0, 0.5666], ["Ge", "4e", 0.5, 0.1647, 0.0772]], "relaxed_in": "r²SCAN", "before_relaxation": {"source": "a calculated one from the Open Quantum Materials Database", "space_group": "Amm2", "cell": {"a": 3.839, "b": 11.8, "c": 6.803}, "sites": [["Sc", "2a", 0, 0, 0], ["Sc", "4d", 0, 0.206, 0.368], ["Ru", "2b", 0.5, 0, 0.3321], ["Pd", "4e", 0.5, 0.1254, 0.7025], ["Ge", "2a", 0, 0, 0.5703], ["Ge", "4e", 0.5, 0.1648, 0.0786]]}}, "values": {"formation_energy_eV_per_atom": -0.922, "energy_above_hull_meV_per_atom": 9, "cohesive_energy_eV_per_atom": 5.17, "band_gap_eV": 0.0, "states_at_fermi_level_per_eV_per_atom": 0.45, "unenhanced_sommerfeld_coefficient_mJ_per_K2_per_mol_of_atoms": 1.06, "density_g_per_cm3": 7.31, "volume_Å3_per_atom": 16.82, "magnetic_order": "none", "dimensions_of_bonding": 3, "is_polar": true, "nearest_neighbours_Å": {"Ru–Ge": 2.49, "Pd–Ge": 2.57, "Sc–Ge": 2.77}, "neighbours": {"Sc1": "5 Ge (4 at 2.77 and 1 at 2.92 Å), 2 Ru at 2.96 Å, 4 Pd at 3.15 Å and 4 Sc (2 at 3.45 and 2 at 3.52 Å)", "Sc2": "5 Ge (3 at 2.78 and 2 at 2.82 Å), 4 Pd (2 at 2.96 and 2 at 3.13 Å), 2 Ru at 3.11 Å and 4 Sc (1 at 3.45, 2 at 3.50 and 1 at 3.52 Å)", "Ru": "4 Ge (2 at 2.49 and 2 at 2.58 Å), 2 Pd at 2.86 Å and 6 Sc (2 at 2.96 and 4 at 3.11 Å)", "Pd": "4 Ge (2 at 2.57, 1 at 2.59 and 1 at 2.60 Å), 1 Ru at 2.86 Å, 1 Pd at 2.89 Å and 6 Sc (2 at 2.96, 2 at 3.13 and 2 at 3.15 Å)", "Ge1": "2 Ru at 2.49 Å, 4 Pd at 2.57 Å and 3 Sc (2 at 2.78 and 1 at 2.92 Å)", "Ge2": "1 Ru at 2.58 Å, 2 Pd at 2.59 and 2.60 Å and 6 Sc (2 at 2.77, 2 at 2.78 and 2 at 2.82 Å)"}, "shortest_distances_of_other_pairs_Å": {"Ge–Ge": 3.84, "Ru–Ru": 3.86}, "lowest_mixture_of_other_formulas": [{"formula": "ScPdGe", "space_group": "P-62m", "share_of_atoms": 0.667, "formation_energy_eV_per_atom": -0.973, "structure_is_from": "the Materials Project"}, {"formula": "ScRuGe", "space_group": "P-62m", "share_of_atoms": 0.333, "formation_energy_eV_per_atom": -0.849, "structure_is_from": "the Materials Project"}], "energy_above_that_mixture_meV_per_atom": 9}, "notes_on_the_results": {"notes": ["The formation energy is relative to hcp Sc (ferromagnetic in r²SCAN, unlike the real metal; the moments lower that metal by about 40 meV per Sc atom), hcp Ru, fcc Pd (ferromagnetic in r²SCAN, unlike the real metal; the moments lower that metal by about 10 meV per Pd atom) and diamond Ge.", "No lower state came from starting with parallel or opposed spins. The first, coarse run had moments, which died in the relaxation."]}, "run_times": {"relaxation_and_ground_state": ["The learned potential PET-MAD, first guess at the structure, which DFT may not use (9 atoms): 9 s on 4 vCPUs (Intel Xeon).", "r²SCAN single point, 8 runs (9 atoms): from 13 s (224 k-points, light settings) to 41 s (540 k-points) on 4 vCPUs (AMD EPYC), summing to 3.1 min.", "r²SCAN single point, 5 runs (18 atoms, spin-polarised, light settings): from 16 s (128 k-points) to 24 s (162 k-points) on 16 vCPUs (AMD EPYC), summing to 99 s.", "r²SCAN relaxation, 3 runs (9 atoms): from 18 s (540 k-points, 4 steps) to 24 s (240 k-points, spin-polarised, 6 steps) on 16 vCPUs (AMD EPYC), summing to 65 s.", "r²SCAN single point with band energies (9 atoms, 300 k-points, bands at 240 k-points): 18 s on 16 vCPUs (AMD EPYC).", "Together these used 61 vCPU-minutes."]}}